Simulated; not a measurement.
{"formula": "La4MnSi3O13", "space_group": "P6_3", "property": "lattice thermal conductivity", "of": {"temperature_K": 300}, "method": {"name": "the phonons' Boltzmann equation with three-phonon, four-phonon and isotope scattering but none by spins, and wave-like tunnelling between branches, on forces from r²SCAN+U", "program": "The DFT code, phono3py 4.13 and FourPhonon 1.3, with our own scripts for the force constants", "known_error": "In our test of r²SCAN near 300 K on 44 crystals that are bonded in three dimensions, it lay typically 13% above single crystals' measured values and 50% above polycrystals', and one in ten was off by a factor of 2. None of those was a metal or a magnet, or held hydrogen."}, "notes": ["The crystal is taken as perfectly ordered, and any mixing of its elements on one kind of site, as in a solid solution, would usually lower the conductivity, and greatly if their masses differ widely.", "The conductivity is a mean over directions, for the perfect lattice as it is at 0 K, whether or not that survives to this temperature.", "The force constants were fitted to the forces in 48 randomly displaced supercells, with Born charges found by perturbation theory with PBEsol+U, on the crystal as relaxed in that, with a U of 3.9 eV on Mn.", "The forces are those of the ferromagnetic state that was calculated, at 0 K. Heat that the spins carry is left out, and so is their scattering of phonons. That scattering would lower the lattice's part, above all where the spins are disordered. In our test at 300 K, MnF₂, MnO and MnTe, and NiO and Fe₂O₃ with a U, came out at 0.7 to 1.4 times their measured conductivities, but Cr₂O₃ at 3.4 times.", "The strongest bonds set the cubic forces' share, which says little of a loosely held atom.", "The carriers' medians are weighted by the heat that each mode carries, and that of the free path needn't be the product of the other two. These medians follow whichever modes still carry the heat, so more scattering can raise them.", "Branches are counted from the lowest at each wavevector.", "The phonons' mesh has 125 wavevectors, and a listed mode's share of the heat is that of all its equivalent wavevectors together. The modes nearest Γ also stand for the longer waves that the mesh misses, so their shares, and those of the lowest frequencies, depend on the mesh.", "Tunnelling between branches is in the conductivity, and is left out of the shares of the heat and of the medians.", "An element's sites are numbered in the order in which the structure lists them.", "The heat capacity and the diffusivity too are the vibrations' alone.", "Wavevectors q are in the reciprocal axes of the conventional cell.", "The remaining notes are on the crystal's structure and ground state.", "In our tests on oxides of divalent Mn or Ni, the gap in r²SCAN with a U was mostly too narrow, by up to 1.8 eV.", "r²SCAN+U can choose the wrong magnetic order, or give one to a crystal that really has none."], "caution": "The crystal's structure or ground state is in some doubt; see the notes after the results.", "values": {"conductivity_W_per_m_K": 1.9, "conductivity_by_axis_W_per_m_K": {"a": 1.8, "b": 1.8, "c": 2.0}, "isotopically_pure_conductivity_W_per_m_K": 1.9, "conductivity_in_100_nm_grains_W_per_m_K": 1.6, "conductivity_by_axis_within_one_100_nm_grain_W_per_m_K": {"a": 1.5, "b": 1.5, "c": 1.7}, "frequency_below_which_heat_is_carried_in_100_nm_grains_cm-1": {"50%": 55, "90%": 198}, "percent_of_heat_by_the_lowest_three_branches_in_100_nm_grains": 70, "lattice_thermal_diffusivity_mm2_per_s": 0.82, "isochoric_heat_capacity_MJ_per_m3_K": 2.28, "heat_carriers": {"median_free_path_nm": 20, "median_speed_km_per_s": 2.8, "median_lifetime_ps": 6.9, "percent_of_heat_capacity_that_carries_half_the_heat": 0.47}, "frequency_below_which_heat_is_carried_cm-1": {"50%": 50, "90%": 154}, "percent_of_heat_by_frequency_cm-1": {"0 to 50": 50, "50 to 100": 34, "100 to 150": 6, "150 to 200": 3, "200 to 250": 1, "250 to 300": 1, "300 to 350": 0, "350 to 400": 1, "over 400": 5}, "percent_of_heat_by_branch": {"1": 20, "2": 32, "3": 25, "4": 2, "5": 1, "6": 1, "7 to 126": 19}, "modes_that_carry_the_most_heat": [{"branch": 3, "at": "q = (1/5, 0, 0)", "equivalent_wavevectors": 6, "frequency_cm-1": 47, "speed_km_per_s": 5.5, "lifetime_ps": 8.6, "percent_of_heat": 11.3}, {"branch": 2, "at": "q = (1/5, 0, 0)", "equivalent_wavevectors": 6, "frequency_cm-1": 26, "speed_km_per_s": 3.1, "lifetime_ps": 20, "percent_of_heat": 8.5}, {"branch": 2, "at": "q = (1/5, 0, 1/5)", "equivalent_wavevectors": 12, "frequency_cm-1": 42, "speed_km_per_s": 3.2, "lifetime_ps": 9.2, "percent_of_heat": 8.4}, {"branch": 3, "at": "q = (0, 0, 1/5)", "equivalent_wavevectors": 2, "frequency_cm-1": 61, "speed_km_per_s": 6.0, "lifetime_ps": 10, "percent_of_heat": 7.3}, {"branch": 1, "at": "q = (1/5, 0, 0)", "equivalent_wavevectors": 6, "frequency_cm-1": 22, "speed_km_per_s": 2.8, "lifetime_ps": 16, "percent_of_heat": 5.3}, {"branch": 1, "at": "q = (1/5, 0, 1/5)", "equivalent_wavevectors": 12, "frequency_cm-1": 36, "speed_km_per_s": 2.7, "lifetime_ps": 7.6, "percent_of_heat": 5.0}, {"branch": 2, "at": "q = (1/5, 1/5, 1/5)", "equivalent_wavevectors": 12, "frequency_cm-1": 56, "speed_km_per_s": 3.1, "lifetime_ps": 6.1, "percent_of_heat": 4.1}, {"branch": 3, "at": "q = (1/5, 0, 1/5)", "equivalent_wavevectors": 12, "frequency_cm-1": 70, "speed_km_per_s": 3.7, "lifetime_ps": 3.0, "percent_of_heat": 3.5}], "heat_capacity_weighted_anharmonic_linewidth_percent_of_frequency": 2.9, "cubic_forces_at_classical_thermal_displacements_percent_of_harmonic": 14, "four_phonon_percent_of_heat_carrying_phonons_scattering": 7, "tunnelling_percent_of_conductivity": 28}, "structure": {"cell": {"a": 9.596, "c": 7.036}, "sites": [["La", "2b", "1/3", "2/3", 0], ["La", "6c", 0.0159, 0.2444, 0.2539], ["Mn", "2b", "1/3", "2/3", 0.4968], ["Si", "6c", 0.0291, 0.4046, 0.7565], ["O", "2a", 0, 0, 0.3213], ["O", "6c", 0.0541, 0.2971, 0.594], ["O", "6c", 0.1099, 0.3769, 0.9472], ["O", "6c", 0.1318, 0.597, 0.7152], ["O", "6c", 0.163, 0.6661, 0.2797]], "relaxed_in": "r²SCAN+U (U = 1.7 eV on Mn)", "starting_structure": "a guess, made by putting other elements into another crystal's structure, and relaxing or resizing it with learned potentials"}, "ground_state": {"method": "r²SCAN+U", "program": "dft", "energy_above_hull_meV_per_atom": 0, "magnetic_order": "ferromagnetic", "kind_of_order_is_decided_in_this_method": false}, "notes_on_the_results": {"notes": ["The conductivity would be 6% higher without four-phonon scattering, and unchanged in the relaxation-time approximation.", "Our own correction for the longest sound waves, which phono3py's mesh samples poorly, gives 15% of the conductivity.", "The grains' walls are taken to scatter every phonon. The conductivity in grains includes 0.53 W/(m K) of tunnelling, which was calculated again with the walls' scattering added to the modes' widths. The values by axis within one grain include tunnelling.", "Tunnelling isn't calculated again for the mean values without four-phonon scattering and with one isotope of each element, but is held at 0.53 W/(m K).", "By the fitted force constants, the lowest optical mode at Γ is 74 cm⁻¹, moving the atoms mostly perpendicular to c, with 81% of its kinetic energy on La (77% on La2) and 15% on O; and the lowest mode of the waves that double the cell, at M, is 51 cm⁻¹, moving the atoms mostly along c, with 64% of its kinetic energy on La (49% on La2 and 15% on La1) and 22% on O. A mode can be low because its atoms are heavy, so these shares needn't show which atom is held most loosely.", "A separate calculation of its harmonic spectrum, by frozen waves, found no imaginary mode at its own wavevectors.", "The remaining notes are on the crystal's structure and ground state.", "The magnetic order is undecided, since the lowest states are too close to rank with confidence.", "The gap depends on the order: in r²SCAN+U and on the same k-points, another state, with opposed spins and no net moment, has a gap that is 0.08 eV wider."]}, "run_times": {"this_property": ["Drawing of randomly displaced supercells: 4 s on 4 vCPUs (Intel Xeon).", "r²SCAN+U single point, 52 runs (spin-polarised): from 14 s (126 atoms, 2 k-points) to 3.0 min (210 atoms, 2 k-points) on 16 vCPUs, summing to 54 min.", "PBEsol+U single point (42 atoms, 36 k-points, spin-polarised): 57 s on 4 vCPUs (Intel Xeon).", "PBEsol+U single point (42 atoms, 96 k-points, spin-polarised): 14 s on 16 vCPUs (AMD EPYC).", "PBEsol+U relaxation (42 atoms, 36 k-points, spin-polarised, 6 steps): 20 s on 16 vCPUs (AMD EPYC).", "PBEsol+U single point with band energies, 2 runs (42 atoms, 96 k-points, spin-polarised): 29 s (bands at 24 k-points) and 2.0 min (bands at 48 k-points) on 16 vCPUs.", "PBEsol+U DFPT permittivity and Born charges with their ground state (42 atoms, 36 k-points, further k-points of its own for the field's response, spin-polarised): 1.9 min on 16 vCPUs (Intel Xeon).", "phono3py and FourPhonon, phonon Boltzmann transport with three-phonon scattering and randomly sampled four-phonon processes, after a fit of force constants to given forces (42 atoms, 125 three-phonon q-points): 6.9 min on 16 vCPUs (AMD EPYC).", "Together these used 18 vCPU-hours."]}}